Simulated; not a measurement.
{"fragment": "Ta(CH3)3Cl2", "formula": "TaC3H9Cl2", "covered_by": "H*, 21 in the cell, or 13.8 a nm²", "face": "TaSi₂(10-12)", "about": "Part of a network of reactions for the thermal atomic layer deposition of TaSi2 on itself. The slab was cut from the crystal at rev-vdW-DF2's lattice (a = 4.800, c = 6.586 Å), and is 7.6 Å thick, with its lowest 52% of atoms held and Si outermost. In rev-vdW-DF2 it had the lowest surface energy of 24 endings of 6 low-index faces that aren't polar, each in its smallest cell, at chemical potentials midway between those of the film's equilibria with its two neighbouring solids. In rev-vdW-DF2's tests of this slab with Cl, CO and an adatom, a finer k-mesh than the energies' moved an energy of adsorption by up to 0.009 eV (0.6%), a wider cell (where the site was the same) by 0.01 eV (0.7%), and more held layers by 0.06 eV (3.8%), where the percentages are of those energies' mean size.", "method": "Plane-wave PAW DFT in our DFT code. rev-vdW-DF2 made the structures and vibrations, from starts that learned potentials proposed, and r²SCAN+rVV10, optB88-vdW and RPBE are single points on those structures. optB88-vdW is close kin to rev-vdW-DF2, so their agreement shows little. RPBE has no dispersion, so it binds large fragments too weakly, to the slab and to each other. A star marks what is adsorbed. Energies are electronic, with no zero-point energy unless they say so. PET-MAD ran with D3 dispersion. The slab is Ta27Si60, with its lowest 45 atoms held, in a cell of 1.53 nm² by 27.5 Å, with a dipole correction. Its k-mesh is 2×2 shifted for structures and 3×3 shifted for energies, which are extrapolated from a Gaussian smearing of 0.2 eV. Each energy had a search for lower electronic states. rev-vdW-DF2's also tested for a magnet, and the other methods have spin only where it found one. In a bond or a structure the slab's atoms are marked (s) and the layer's (l), and z is from the slab's highest atom under the layer alone. Atoms count as bonded within 1.22 times the sum of their covalent radii plus 0.1 Å, and hollows of different stacking aren't told apart. Wavenumbers are with the slab held still, so by the reduced mass the stretch of a bond to one of its atoms is too low, by up to about half where that atom is much the lighter. The layer is held still too, so the stretch of a heavy atom's bond to one of its light atoms can be several times too low. The layer's copies are spectators, and whatever the equation names is added to them. Every structure has that same count, which stay whole on the slab but are arranged anew, and its energy is taken against the layer alone, as its own search arranged it, which needn't be the lowest way. What is added can squeeze the spectators into the rest of a small cell, which can cost more than on a wide face at this coverage. Only a metal atom that is added, bare or in a complex, may bond to spectators, and not if one of its ligands is their like. Any other bond to one counts as another species, and so as another step. Whether such a layer would form, or last at a process's temperature, isn't tested here.", "the_layer_alone_in_rev-vdW-DF2": {"copies_by_their_bonds": {"H to 1 Si and 1 Ta": 13, "H to 1 Si": 7, "H to 2 Ta": 1}}, "known_errors": ["Against 9 binding energies of H, O and small molecules on Ru, Rh and Ir, derived from measurements, the mean absolute error was 0.33 eV (29% of the mean size) in rev-vdW-DF2, 0.49 (43%) in r²SCAN+rVV10, 0.33 (29%) in optB88-vdW and 0.29 (25%) in RPBE. In rev-vdW-DF2, all of them were too strong. RPBE's error is mostly that of NH₃ and two alkanes, which it binds too weakly or not at all. In rev-vdW-DF2, 7 differences between them of over 0.2 eV (0.61 on average) were 25% off, and 100% had the right sign. So rev-vdW-DF2 missed our pass mark (0.2 eV and 25%, with differences under 50% off and 85% right in sign). Trends between faces are barely tested. No measured case had a halogen, a precursor or a large ligand, or was on Mo or a compound.", "In all 26 whole reactions that were checked against tabulated enthalpies (of metal halides, carbonyls and RuO₄), all four methods put the way from the gaseous precursor to the film too far uphill, by a mean 1.6 to 1.9 eV a molecule (47% to 57% of the mean size). Their spread doesn't show this error, and how it's shared among the steps is unknown.", "That check is of clean faces. Among spectators only two values were checked, water's binding among O on Ru and CO's barrier to burning among O on Rh (with 0.44 of a layer, against the measured 0.5), and the mean absolute error was 0.18 eV (20% of the mean size) in rev-vdW-DF2, 0.33 (37%) in r²SCAN+rVV10, 0.18 (21%) in optB88-vdW and 0.27 (30%) in RPBE. These are too few for a pass.", "A lower arrangement may exist. A fragment that is no step's reactant has seldom had such a start.", "Of 161 random states and tops on covered faces, a search twice as long from another seed found one lower by over 0.1 eV for 29 (18%), by 1.12 eV at most, and only a higher one for 25. It found one for 1 of the 2 that had none.", "In 14 random cases with no spin in the narrower cells, VASP's r²SCAN+rVV10 gave the saddles' heights over their two ends within 0.008 eV of this program's on average (1.0% of their mean size), and 0.04 eV at worst."], "search": "The learned potential PET-MAD relaxed 112 starts, and then 144 changes to the lowest. The starts brought the free molecule down onto the layer or into a hole in it, or took its poses from the clean face, so a lower form may lie behind a barrier. Some were set aside, as it broke up (1 start). Another learned potential relaxed the lowest again. DFT relaxed 4 of the proposed structures.", "reaction": "Ta(CH3)3Cl2(g) → Ta(CH3)3Cl2*", "its_energy_eV": {"covered": {"rev-vdW-DF2": -0.59, "r²SCAN+rVV10": -0.62, "optB88-vdW": -0.74, "RPBE": 0.37, "range": "1.11 eV, 191% of their mean size (0.15 eV without RPBE)", "signs": "differ, but only by RPBE's"}, "clean": {"rev-vdW-DF2": -1.25, "r²SCAN+rVV10": -1.26, "optB88-vdW": -1.09, "RPBE": 0.88}}, "rise_from_the_clean_face_eV": {"rev-vdW-DF2": 0.66, "r²SCAN+rVV10": 0.64, "optB88-vdW": 0.34, "RPBE": -0.51, "range": "1.17 eV, 218% of their mean size (0.32 eV without RPBE)", "signs": "differ, but only by RPBE's"}, "in_rev-vdW-DF2": {"bonded": "it lies clear of the slab", "bonded_on_the_clean_face": "Ta to 3 Si and 3 Ta; C to 1 Si; C to 1 Ta; H to 1 Ta; Cl to 1 Ta (×2)", "bonds_to_the_slab_Å": "none, and the nearest contact is 3.35 Å", "own_bonds_Å": {"Ta1–C2": 2.15, "Ta1–C6": 2.15, "Ta1–C10": 2.15, "Ta1–Cl14": 2.33, "Ta1–Cl15": 2.34}, "bader_charge_e": -0.03, "bader_charges_e": {"Ta1": 2.27, "C2": -0.45, "C6": -0.44, "C10": -0.44, "Cl14": -0.55, "Cl15": -0.57}, "work_function_eV": {"the_layer_alone": 4.7, "with_it": 4.68}, "wavenumbers_cm-1": "16 22 25 29 42 52 83 99 107 150 160 182 193 202 224 236 326 339 471 496 520 521 623 638 641 647 661 1156 1158 1170 1365 1366 1369 1372 1375 1381 2901 2903 2927 2978 2980 2997 3014 3014 3034", "to_the_nearest_spectators_Å": ["H4–H(l) 2.29", "H3–H(l) 2.34", "H9–H(l) 2.41"], "structure_Å": "Ta1 0.00 0.00 3.44; C2 1.16 1.62 2.64; H3 0.59 2.25 1.94; H4 2.09 1.29 2.15; H5 1.43 2.26 3.51; C6 -1.50 -1.15 2.41; H7 -2.13 -0.54 1.74; H8 -2.16 -1.56 3.20; H9 -1.08 -1.99 1.84; C10 0.22 -0.37 5.54; H11 1.03 -1.08 5.77; H12 0.42 0.58 6.06; H13 -0.73 -0.77 5.94; Cl14 -1.67 1.54 3.94; Cl15 1.65 -1.58 2.94; H(l) 2.21 0.61 -0.03; H(l) 0.17 1.76 -0.31; H(l) -1.19 -3.37 -0.13"}, "notes": ["Ta(CH3)3Cl2* is bound differently on the clean face (Ta to 3 Si and 3 Ta; C to 1 Si; C to 1 Ta; H to 1 Ta; Cl to 1 Ta (×2)), so the two faces' values are of unlike states."], "run_times": ["a search for a fragment's layers with the learned potential PET-MAD (123 atoms): 3,215 s on 16 vCPUs (AMD EPYC).", "anneals by molecular dynamics, and relaxations with a learned potential, and not DFT (108 atoms): 115 s on one shared H100.", "relaxations with a learned potential, and not DFT, 2 runs (108 to 123 atoms): 1 s each on one shared H100.", "rev-vdW-DF2 relaxation of a slab in our DFT code, 8 runs (108 to 123 atoms): 78 to 1,421 s each on 16 vCPUs (AMD EPYC, Intel Xeon).", "rev-vdW-DF2 single point on a slab in our DFT code, with a search for lower electronic states, 4 runs (108 to 123 atoms): 32 to 595 s each on 16 vCPUs (AMD EPYC, Intel Xeon).", "a search for a fragment's poses with the learned potential PET-MAD (102 atoms): 1,146 s on 16 vCPUs (AMD EPYC).", "a search for a fragment's poses among spectators with the learned potential PET-MAD (123 atoms): 1,249 s on 16 vCPUs (Intel Xeon).", "r²SCAN+rVV10 single point on a slab in our DFT code, with a search for lower electronic states, 2 runs (108 to 123 atoms): 228 to 361 s each on 16 vCPUs (AMD EPYC, Intel Xeon).", "optB88-vdW single point on a slab in our DFT code, with a search for lower electronic states, 2 runs (108 to 123 atoms): 122 to 124 s each on 16 vCPUs (Intel Xeon).", "RPBE single point on a slab in our DFT code, with a search for lower electronic states, 2 runs (108 to 123 atoms): 64 to 166 s each on 16 vCPUs (AMD EPYC, Intel Xeon).", "rev-vdW-DF2 force constants of an adsorbate by finite differences in our DFT code, 3 runs (123 atoms): 684 to 2,207 s each on 16 vCPUs (AMD EPYC, Intel Xeon)."]}